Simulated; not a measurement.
{"formula": "Co2NiRh", "space_group": "I4/mmm", "property": "plasma frequency and Fermi velocity", "method": {"name": "r²SCAN", "program": "The DFT code and BoltzTraP2 26.3.1", "known_error": "In our tests on 28 metals, its plasma frequencies missed the measured ones by 13% in the median and were mostly too high, most of all in the magnets Fe and FeSn, at 1.7 and 2.6 times the measured."}, "notes": ["BoltzTraP2 interpolated the bands from 905 irreducible k-points. The sums over the Fermi surface are at 300 K, without spin–orbit coupling. The plasma frequency is Drude's, unscreened. All electrons are taken to have one mean free path λ, which isn't calculated. Correlations that make electrons heavier are left out.", "These are the figures of the magnetic order that is given, and can change much with that order.", "The remaining notes are on the crystal's structure and ground state.", "r²SCAN puts the magnetic metals Cr, Fe and Co too low in energy beside many of their compounds, so one that has been made can seem unstable, most of all where that element is among its competing phases.", "r²SCAN can give a metal moments that are too large, or that the real one lacks, and can choose the wrong order."], "caution": "The crystal's structure or ground state is in some doubt; see the notes after the results.", "values": {"plasma_frequency_eV": 6.14, "rms_fermi_velocity_1e5_m_per_s": 4.98, "resistivity_times_mean_free_path_1e-16_ohm_m2": 8.1, "lowest_plasma_frequency_eV": 5.93, "highest_plasma_frequency_eV": 6.24, "resistivity_times_mean_free_path_along_best_axis_1e-16_ohm_m2": 7.55, "resistivity_times_mean_free_path_along_worst_axis_1e-16_ohm_m2": 9.49, "spin_polarisation_of_current_percent": 45}, "structure": {"cell": {"a": 3.623, "c": 7.164}, "sites": [["Co", "4d", 0, 0.5, 0.25], ["Ni", "2a", 0, 0, 0], ["Rh", "2b", 0, 0, 0.5]], "relaxed_in": "r²SCAN", "starting_structure": "a calculated one from the Alexandria database"}, "ground_state": {"method": "r²SCAN", "program": "dft", "energy_above_hull_meV_per_atom": 23, "magnetic_order": "ferromagnetic"}, "notes_on_the_results": {"notes": ["The plasma frequency is 6.24 eV in the ab plane and 5.93 along c, with a root mean square of 6.14.", "The resistivity times λ is 7.55 × 10⁻¹⁶ Ω m² in the ab plane and 9.49 along c, with a harmonic mean of 8.10.", "The mean plasma frequency is 5.22 eV for the majority spin and 3.22 eV for the minority spin, which add in squares. In these sums the two spins have 0.15 and 0.54 states per eV and atom, with root-mean-square velocities of 9.15 and 2.95 × 10⁵ m/s. With one relaxation time, the current's spin polarisation is 45%, in favour of the majority spin.", "The remaining notes are on the crystal's structure and ground state.", "The ground state leaves out spin–orbit coupling, which is strong on Rh, and can change or remove the moments, and with them the order and any gap."]}, "run_times": {"this_property": ["r²SCAN single point with band energies, 6 runs (4 atoms, 4,500 k-points, spin-polarised): from 9 s (bands at 320 k-points) to 41 s (bands at 380 k-points) on 16 vCPUs, summing to 2.0 min.", "BoltzTraP2, band interpolation and Boltzmann transport, 3 runs (4 atoms, 11 bands): from 23 s (153 irreducible k-points) to 28 s (905 irreducible k-points) on 4 vCPUs (Intel Xeon), summing to 74 s.", "Together these used 38 vCPU-minutes."]}}